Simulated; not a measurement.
{"formula": "RbSr2IrO5", "space_group": "Immm", "property": "band gap", "method": {"name": "HSE06, without phonons or spin–orbit coupling", "program": "The DFT code (and the DFT code for the ground state's spin–orbit coupling)", "known_error": "In our one test on a magnet of a 4d or 5d metal HSE06's gap was about 2 eV wider than the measured one, and in 44 magnetic insulators of 3d metals it missed by 0.7 eV on average."}, "notes": ["Whether the gap is direct is judged in the zone of the magnetic cell, which is 4 times as large as the crystal's primitive cell and folds its bands.", "Spin–orbit coupling, which is left out, may change this gap.", "An atomic sphere holds only a third to three quarters of a 4d or 5d ion's spin.", "The remaining notes are on the crystal's structure and ground state.", "The magnetic orders were compared without spin–orbit coupling, which is strong on Ir, and can change which is lowest.", "r²SCAN can choose the wrong magnetic order, or give one to a crystal that really has none."], "caution": "Some of these results are doubtful; see the notes after them.", "structure": {"cell": {"a": 3.915, "b": 6.22, "c": 11.387}, "sites": [["Rb", "2a", 0, 0, 0], ["Sr", "4j", 0.5, 0, 0.2791], ["Ir", "2c", 0.5, 0.5, 0], ["O", "2d", 0.5, 0, 0.5], ["O", "8l", 0, 0.2156, 0.3709]], "relaxed_in": "r²SCAN", "starting_structure": "a calculated one from the Alexandria database"}, "values": {"band_gap_eV": 1.36, "gap_type": "direct", "least_direct_gap_eV": 1.36, "band_gap_with_spin_orbit_eV": null, "sizes_of_the_largest_moments_within_atomic_spheres_μB": {"Ir": 0.86, "O": 0.24}}, "ground_state": {"method": "r²SCAN", "program": "The DFT code, and the DFT code for spin–orbit coupling, in r²SCAN's locally collinear form", "energy_above_hull_meV_per_atom": 13, "band_gap_eV": 0.35, "band_gap_with_spin_orbit_eV": 0.3, "magnetic_order": "antiferromagnetic"}, "notes_on_the_results": {"notes": ["HSE06's state is the lower of two that were found with the d or f orbitals filled differently, by 6 meV per atom.", "HSE06 can hold up moments and open a false gap in a compound of a 4d or 5d metal that is really a metal, as many ruthenates and molybdates are.", "HSE06 with spin–orbit coupling isn't set up here for magnets. The change that the coupling makes in r²SCAN would leave a gap of 1.30 eV, but what it does to this partly filled shell there needn't hold in HSE06.", "The remaining notes are on the crystal's structure and ground state.", "In its magnetic order, a distortion shifts atoms by up to 0.02 Å, which is averaged out in the structure that is given.", "By the formula's charges, its Ir has four 5d electrons, and in an octahedron spin–orbit coupling usually leaves such an ion with no moment (J = 0). So the real crystal may well have no moments on Ir, and no order of them. In our tests K₂OsBr₆ and Ba₂YIrO₆ kept their moments even with the coupling, though both are really non-magnetic (Warzanowski et al., doi:10.1103/PhysRevB.108.125120, 2023; and Hammerath et al., arXiv:1707.06027, 2017).", "The two runs' gaps are 0.30 eV with the coupling and 0.36 eV without it. The gap with the coupling is given as it stands, so its difference from the ground state's own gap includes the change of PAW data.", "With spin–orbit coupling, Ir's spin density can point many ways within each atom, and r²SCAN has no unique form for that. The run with it takes the locally collinear form, which follows the spin's direction at each point. The gap and Ir's spin can depend strongly on that choice, and on the code. The projected form, which is the DFT code's default and takes only the spin along one axis, tends to give narrower gaps, and the multicollinear form wider ones. None is known to be the most accurate."]}, "run_times": {"this_property": ["HSE06 single point with band energies, 2 runs (36 atoms, 18 k-points, bands at 11 k-points, spin-polarised): 59 s to 1.8 min each on 32 vCPUs (AMD EPYC).", "PBEsol+U single point, 5 runs (36 atoms, 8 k-points, spin-polarised): 14 to 22 s each on 4 vCPUs (AMD EPYC), summing to 82 s.", "PBEsol+U search for the lowest filling of the orbitals (36 atoms, 8 k-points, spin-polarised, light settings): 4.8 min on 4 vCPUs (AMD EPYC).", "Together these used 1.9 vCPU-hours."]}}